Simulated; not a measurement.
{"formula": "Fe2NiIr", "space_group": "Cmmm", "property": "altermagnetism and spin splitting", "method": {"name": "r²SCAN", "program": "dft", "known_error": "Its classing of a given order agreed with a second analysis for all 137 antiferromagnets in our tests, so it is as sure as the calculated order and structure."}, "notes": ["The values leave out spin–orbit coupling.", "The remaining notes are on the crystal's structure and ground state.", "r²SCAN puts the magnetic metals Cr, Fe and Co too low in energy beside many of their compounds, so one that has been made can seem unstable, most of all where that element is among its competing phases.", "r²SCAN can give a metal moments that are too large, or that the real one lacks, and can choose the wrong order."], "values": {"is_altermagnet": false, "largest_spin_moment_within_a_sphere_μB": 3.16, "best_other_order_less_best_altermagnet_meV_per_magnetic_atom": -240}, "structure": {"cell": {"a": 5.323, "b": 6.797, "c": 2.75}, "sites": [["Fe", "4e", 0.25, 0.25, 0], ["Ni", "2c", 0.5, 0, 0.5], ["Ir", "2d", 0, 0, 0.5]], "relaxed_in": "r²SCAN", "starting_structure": "a calculated one from the Alexandria database"}, "ground_state": {"method": "r²SCAN", "program": "dft", "energy_above_hull_meV_per_atom": 68, "magnetic_order": "antiferromagnetic"}, "notes_on_the_results": {"notes": ["In the calculated order, spins are parallel out to 2.66 Å, and opposed in all of the Fe–Fe pairs at 2.75 Å and in none at 3.40 Å. The real crystal's pattern can be another.", "It isn't an altermagnet, since a translation takes one spin's atoms to the other's, which makes the two spins' bands the same at every k-point. Of the orders that were searched, the best altermagnet lies 240 meV per Fe higher. That compares the best order of each sort on the structure and k-points of the search's rougher runs, and so leaves out what each gains by relaxing."]}}